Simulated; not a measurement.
{"formula": "Sr3Zn2Ge4", "space_group": "C2/m", "property": "electron–phonon coupling and superconductivity", "method": {"name": "Harmonic phonons and their coupling to the electrons by linear response in r²SCAN, without spin–orbit coupling, and then the isotropic Eliashberg equations, with an assumed μ* of 0.13, the conventional value (arXiv:cond-mat/9604124), which we take at the phonons' root mean square energy", "program": "dft", "known_error": "In our tests on 39 superconductors it gave 0.3 to 5.5 times the measured transition temperature, and typically 1.3 times, on 20 its λ was typically 1.5 times the value inferred from experiment, and a few metals that hardly superconduct, or don't, got transitions of up to 12 K."}, "notes": ["The mesh of phonons stands for a supercell 13 Å wide. The electrons' smearing of 0.4 eV, with which the phonons were calculated, can hide a weak charge-density wave. For the sums over the Fermi surface, the phonons and their coupling were interpolated onto a much denser mesh.", "A transition temperature of zero means that none was found down to 0.1 K.", "Our own script gets the gap at 0 K, which is Δ and not 2Δ, from the isotropic transition by Mitrović's fit, the coherence length from that gap, and the penetration depth from λ and the plasma energy, as means over directions for a crystal without defects."], "caution": "Some of these results are doubtful; see the notes after them.", "structure": {"cell": {"a": 11.892, "b": 4.296, "c": 8.694, "beta": 96.11}, "sites": [["Sr", "2a", 0, 0, 0], ["Sr", "4i", 0.3386, 0, 0.3296], ["Zn", "4i", 0.3845, 0, 0.7122], ["Ge", "4i", 0.0608, 0, 0.3885], ["Ge", "4i", 0.2925, 0, 0.9511]], "relaxed_in": "r²SCAN", "starting_structure": "a calculated one from the Alexandria database"}, "values": {"electron_phonon_coupling_lambda": 0.38, "lambda_by_the_element_that_moves": {"Sr": 0.1, "Zn": 0.07, "Ge": 0.2}, "three_lowest_branches_share_of_lambda_percent": 32, "most_strongly_coupled_share_of_the_zone_that_gives_half_of_lambda_percent": 27, "superconducting_temperature_K": 0.12, "superconducting_temperature_at_other_mu_star_K": {"0.10": 0.33, "0.16": 0}, "superconducting_temperature_anisotropic_K": 0.41, "superconducting_temperature_by_mcmillans_formula_K": 0.14, "superconducting_temperature_by_allen_and_dynes_formula_K": 0.14, "superconducting_gap_meV": 0.019, "london_penetration_depth_nm": 100, "coherence_length_nm": 4100, "sommerfeld_coefficient_with_phonon_enhancement_mJ_per_K2_per_mol_of_formula_units": 5.4, "states_of_both_spins_at_fermi_level_per_eV_per_atom": 0.19, "plasma_energy_eV": 2.3, "root_mean_square_fermi_speed_1e6_m_per_s": 0.51, "coupling_weighted_logarithmic_mean_phonon_energy_meV": 11, "coupling_weighted_root_mean_square_phonon_energy_meV": 14, "lambda_times_mean_square_phonon_energy_meV2": 78, "phonon_energy_below_which_half_of_lambda_lies_meV": 10, "highest_phonon_energy_meV": 32}, "ground_state": {"method": "r²SCAN", "program": "dft", "energy_above_hull_meV_per_atom": 0, "magnetic_order": "none"}, "notes_on_the_results": {"notes": ["The anisotropic transition temperature is from equations that let the gap vary over the Fermi surface, and follow the density of states away from the Fermi level. At a quarter of that temperature, the middle 90% of the states at the Fermi level have gaps of 0.005 to 0.074 meV, a spread of 156% of their mean. With a transition under 1 K, that spread is unsure, and isn't among the values.", "With an eighth of the points on the mesh for the Fermi surface, λ comes out within 1%, and the transition within 0.1 K. The full mesh's density of states is within 3% of the converged one. The phonons' own mesh wasn't refined. The phonons were calculated directly at none of the wavevectors that would double the primitive cell, so an instability there could be missed.", "A run warned that the anisotropic equations gave gaps of both signs. An assumed μ* can then stand for too little repulsion, so their transition temperature may be too high."]}, "run_times": {"this_property": ["r²SCAN single point (9 atoms, 48 k-points): 11 s on 4 vCPUs (Intel Xeon).", "r²SCAN single point (9 atoms, 432 k-points): 14 s on 16 vCPUs (Intel Xeon).", "r²SCAN relaxation (9 atoms, 200 k-points, 2 steps): 6 s on 16 vCPUs (Intel Xeon).", "r²SCAN DFPT electron–phonon coupling with its ground state, Boltzmann resistivity and Eliashberg equations (9 atoms, 243 k-points, 9-point q-mesh, 4,608-point fine k- and q-mesh): 56 min on 60 vCPUs (Intel Xeon).", "Together these used 56 vCPU-hours."]}}